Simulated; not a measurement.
{"material": "amorphous Si₆₂N₃₈ at 2.332 g/cm³", "nominal_atomic_percent": {"N": 38.0, "Si": 62.0}, "how_its_cells_were_made": "Learned potentials (NEPs) cooled 6 melts of about 100 atoms (starting temperature 3200 to 3700 K) at 5.7 to 23 K/ps, at the stated density. Of several coolings of each, the amorphous one of lowest energy was annealed by the learned potential PET-MAD. The amorphous ones were 6 from NEP89. VASP, in r²SCAN+rVV10 without spin, then relaxed each glass's atoms at 0 K. Springs hindered gas molecules from forming while it was hot. The density is an input. So fast a quench leaves far more dangling bonds than a real film has, and the composition may really crystallise or unmix.", "cell": "Number 4 of 6. One cell's values scatter about the glass's.", "atoms_in_the_cell": {"N": 38, "Si": 62}, "structure": {"method": "A learned potential's quench, last relaxed in r²SCAN+rVV10 by our DFT code.", "cubic_cell_side_angstrom": 11.742, "positions_angstrom": {"N": [[8.88, 10.1, 9.51], [0.06, 8.45, 3.51], [6.47, 9.01, 4.91], [8.69, 1.05, 8.64], [11.42, 8.68, 9.24], [1.89, 7.18, 5.37], [0.05, 6.89, 11.57], [9.38, 7.82, 10.88], [2.31, 8.09, 10.34], [7.35, 5.36, 8.15], [7.27, 6.52, 3.48], [7.58, 9.53, 0.35], [8.65, 10.2, 6.72], [9.62, 7.11, 1.95], [6.43, 8.42, 7.55], [8.6, 4.4, 1.47], [11.07, 11.19, 7.99], [4.16, 9.2, 6.28], [7.13, 11.31, 2.57], [4.36, 10.38, 3.61], [4.58, 6.44, 11.62], [4.63, 6.28, 4.96], [2.11, 5.33, 10.86], [11.32, 8.84, 6.4], [11.24, 2.0, 9.27], [11.42, 3.92, 11.48], [9.07, 7.77, 7.91], [6.87, 7.34, 10.01], [1.05, 5.21, 1.85], [9.19, 8.26, 4.65], [9.66, 9.93, 2.35], [4.95, 1.12, 2.25], [8.99, 3.63, 10.27], [7.25, 6.68, 0.64], [6.29, 4.52, 10.64], [1.38, 5.53, 8.07], [1.79, 9.97, 5.0], [1.9, 9.65, 7.87]], "Si": [[7.44, 7.2, 8.35], [5.85, 0.37, 5.86], [9.58, 8.69, 6.35], [2.04, 0.7, 2.32], [2.01, 5.76, 6.53], [0.77, 8.54, 5.11], [1.23, 3.69, 2.74], [6.13, 5.55, 4.45], [2.7, 1.04, 8.6], [4.94, 3.45, 11.13], [0.59, 8.32, 10.68], [7.47, 3.22, 2.07], [2.74, 10.19, 6.42], [1.87, 0.41, 11.69], [10.68, 11.18, 1.65], [5.95, 0.27, 10.47], [4.73, 9.03, 4.64], [0.61, 2.8, 10.39], [7.47, 4.04, 9.45], [0.72, 5.29, 0.13], [3.08, 9.17, 9.18], [6.37, 4.76, 6.79], [3.89, 3.04, 8.93], [9.7, 4.44, 11.7], [7.98, 10.76, 10.88], [9.27, 11.15, 8.15], [1.99, 4.56, 9.27], [4.68, 8.17, 7.6], [2.58, 10.39, 3.45], [4.33, 5.94, 6.69], [2.39, 6.43, 2.0], [6.91, 9.81, 6.48], [5.74, 1.6, 0.71], [3.73, 2.31, 2.92], [8.15, 6.11, 1.98], [3.63, 0.54, 6.55], [0.25, 0.97, 8.0], [0.65, 10.13, 0.45], [0.18, 9.61, 7.88], [0.51, 1.77, 5.48], [9.71, 8.54, 9.37], [5.69, 2.48, 7.1], [1.35, 3.93, 5.14], [2.94, 6.8, 11.35], [5.42, 4.07, 2.8], [4.19, 5.03, 1.03], [6.17, 6.17, 11.1], [3.6, 11.33, 10.2], [3.3, 7.16, 4.21], [7.8, 1.01, 1.77], [9.36, 0.63, 0.12], [10.15, 6.79, 0.26], [7.91, 9.8, 2.08], [5.56, 11.66, 3.36], [7.59, 8.21, 3.9], [7.75, 7.98, 11.38], [7.01, 1.75, 8.83], [9.61, 1.99, 9.84], [11.69, 1.43, 3.05], [10.14, 8.41, 3.13], [2.91, 2.16, 5.12], [1.36, 8.74, 2.29]]}}, "density": {"method": "It's an input.", "g_per_cm3": 2.33}, "pressure": {"method": "The static pressure at that density, in r²SCAN+rVV10 by our DFT code.", "known_error": "It was within 1.5 GPa of VASP's in 19 films. It depends on the quench, and isn't a prediction of a deposited film's stress.", "gpa": -5.8}, "thermal_conductivity": {"method": "Calculated by the harmonic theory of Allen and Feldman, in r²SCAN+rVV10 without spin, by our plane-wave PAW DFT code. That relaxed the cell's atoms again at its volume, to 0.003 eV/Å, and found its force constants by perturbation theory, at 500 eV and the k-point (¼, ¼, ¼). They were interpolated to 4×4×4 wavevectors. The long-ranged forces of the Born charges are left out in this cell, where the filled and empty levels at that k-point, which may be a defect's, lie within 0.5 eV, and the levels there are smeared by 0.05 eV. A mode's diffusivity sums its couplings to the others by the heat flux, and we gave that sum's delta function a Gaussian's standard deviation of 1.4 meV, which is four spacings of the lower half of the modes. The modes have Bose–Einstein statistics, and the structure is frozen at every temperature. Anharmonicity, the long free paths of sound waves, any electrons' heat and a film's interfaces are left out.", "known_error": "It failed its check, and can read far too low. For 17 films of silicon nitride, silicon and carbon at room temperature, it gave a median 0.7 of the measured value, and 0.4 to 1.0 for eight in ten. It told them apart no better than one constant does. Hydrogenated silicon came out at a third of the measured value, and a bulk diamond-like carbon at under a tenth. Three carbon films read 0.8 to 1.5 at room temperature, and 0.4 to 0.9 at 100 K.", "cautions": ["Some of these results are doubtful; see the notes after them."], "at_300_k_w_per_m_k": 0.84, "along_x_y_and_z_at_300_k_w_per_m_k": [0.882, 0.816, 0.823], "by_temperature_w_per_m_k": {"100 K": 0.406, "150 K": 0.588, "200 K": 0.708, "250 K": 0.787, "300 K": 0.84, "400 K": 0.905, "500 K": 0.94, "600 K": 0.961}, "notes_on_the_results": {"cautions": ["In this cell, halving or doubling the Gaussian changes the value at 100 K by 14%."]}}, "notes_on_the_results": {"remarks": ["The cells that count have small voids, as 3% of their volume lies over 2.5 Å from any atom."]}, "run_times": ["r²SCAN+rVV10 relaxation, perturbation theory and Allen–Feldman sums in our DFT code (100 atoms): 601 s on 16 vCPUs (AMD EPYC)."]}